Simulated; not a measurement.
{"formula": "Sr2SnS3F2", "space_group": "Pnma", "property": "relaxed structure and ground state", "method": {"name": "AM05", "program": "VASP 6.6.1", "in_general": "The crystal is relaxed with density functional theory in VASP, a plane-wave PAW code, using AM05, a GGA functional, with spin. DFT starts from a learned potential's guess (PET-MAD or PET-OMat) where that lies near the starting structure, and from the starting structure too where the guess goes far. A few collinear magnetic orders are tried wherever a moment survives, and the relaxation keeps the starting symmetry unless such an order lowers it. All this is at 0 K, for perfectly ordered crystals, without zero-point energy, spin–orbit coupling, a Hubbard U or long-range dispersion forces. VASP gives the energies, forces and stresses, and our own optimiser moves the atoms and the cell, with the stress corrected for the finite cutoff."}, "values": {"volume_Å3_per_atom": 20.82, "density_g_per_cm3": 4.27, "band_gap_eV": 2.11, "least_direct_gap_eV": 2.11, "magnetic_order": "none"}, "structure": {"cell": {"a": 5.932, "b": 18.893, "c": 5.944}, "sites": [["Sr", "8d", 0.2467, 0.0735, -0.0028], ["Sn", "4c", 0.3451, 0.25, 0.5745], ["S", "4c", 0.2548, 0.25, -0.0204], ["S", "8d", 0.257, 0.6328, -0.0131], ["F", "8d", 0.0009, 0.4996, 0.2526]], "relaxed_in": "AM05", "starting_structure": "a measured one from the Crystallography Open Database", "before_relaxation": {"space_group": "Pnma", "cell": {"a": 5.936, "b": 18.842, "c": 5.949}, "sites": [["Sr", "8d", 0.247, 0.0736, 0.002], ["Sn", "4c", 0.335, 0.25, 0.553], ["S", "4c", 0.245, 0.25, 0.001], ["S", "8d", 0.246, 0.6338, 0.006], ["F", "8d", 0.027, 0.503, 0.232]]}}, "measured": ["Measured at an unlisted temperature: a = 5.936 Å, b = 18.842 Å and c = 5.949 Å (Inorganic Chemistry 45, 917, 2006; COD 4343867). The relaxed volume is 0.1% larger. In the measured cell, the relaxed fractional coordinates put every atom within 0.21 Å of its measured place."], "notes_on_the_results": {"notes": ["Relaxed Sr₂SnS₃F₂: space group Pnma, 32 atoms in the primitive cell, 20.82 Å³ per atom, 4.27 g/cm³", "Neighbours: Sr has 4 F (2 at 2.51, 1 at 2.52 and 1 at 2.53 Å) and 5 S at 3.12 to 3.34 Å [1 more S at 3.90 Å]. Sn has 4 S (2 at 2.35, 1 at 2.45 and 1 at 2.47 Å) [SnS₄, with angles of 99, 103, 110 and 140°]. S1 has 2 Sn at 2.45 and 2.47 Å (95° apart) and 2 Sr at 3.34 Å. S2 has 1 Sn at 2.35 Å and 4 Sr at 3.12 to 3.23 Å. F has 4 Sr (2 at 2.51, 1 at 2.52 and 1 at 2.53 Å). The shortest Sn–Sn distance is 3.63 Å.", "DFT ends in this structure both from the starting structure and from a learned potential's guess.", "Elemental S couldn't be calculated in AM05, so there is no formation energy.", "Elemental F couldn't be calculated in AM05, so there is no formation energy.", "Magnetism: no moments survive from a start with parallel spins.", "Band gap (AM05): 2.11 eV, direct, at Γ."]}, "run_times": {"this_calculation": ["The learned potential PET-MAD, first guess at the structure, which DFT may not use (32 atoms): 13 s on 4 vCPUs (Intel Xeon).", "VASP, AM05 single point, 3 runs (32 atoms): from 2.4 min (9 k-points, spin-polarised, light settings) to 3.5 min (32 k-points) on 32 vCPUs, summing to 8.9 min.", "The learned potential PET-OMat, finite-difference Hessian to precondition DFT's relaxation, 2 runs (32 atoms): 12 to 13 s each on 4 vCPUs (AMD EPYC).", "VASP, AM05 relaxation, 2 runs (32 atoms, 9 k-points): 4.3 min (3 steps) and 11 min (10 steps) on 32 vCPUs (AMD EPYC).", "VASP, AM05 single point with band energies (32 atoms, 16 k-points, bands at 52 k-points): 15 min on 32 vCPUs (AMD EPYC).", "Together these used 21 vCPU-hours."]}}